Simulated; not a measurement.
{"series": "exchange with a surface group, as the crystal changes (reaction: SiCl₄(g) + H* → SiCl₃* + HCl(g); face: (110); cover of the other sites: H)", "what_changes": "the crystal", "about": "These values are gathered from the members' own records, and the series may have further members that aren't given here. A pair of members is compared in the methods that have both. The methods disagree on it if two put it in opposite orders, each by more than any stated margin, and it's otherwise too close to tell if one is within that margin. Signs are counted likewise. A percentage is null where the mean size is within the margin. Agreement between methods doesn't show that they're right.", "quantities": [{"quantity": "the adsorption energy, in eV", "methods_and_checks": [{"for": ["Ge, at a surface Ge atom"], "about": "Plane-wave PAW DFT on slabs in the DFT code, with no zero-point terms. A learned potential proposed the structures, r²SCAN+rVV10 converged them, and any other method is a single point on those. This sort of step hasn't been checked against measurements. Where 17 of our saddles' energies from the gas were set against experiments, mostly for small molecules on silicon and metals, r²SCAN+rVV10 was off by 0.38 eV on average (70% of their mean size), and too low in 16. On the same structures the error was 0.30 eV (55%) in rev-vdW-DF2, 0.28 eV (51%) in RPBE. RPBE has no dispersion term, so can put a state that dispersion binds, as it does a large adsorbed molecule, far too high. The methods' agreement is therefore also counted without it."}, {"for": ["Si, at a surface Si atom"], "about": "Plane-wave PAW DFT on slabs in the DFT code, with no zero-point terms. A learned potential proposed the structures, r²SCAN+rVV10 converged them, and any other method is a single point on those. This sort of step hasn't been checked against measurements. Where 17 of our saddles' energies from the gas were set against experiments, mostly for small molecules on silicon and metals, r²SCAN+rVV10 was off by 0.38 eV on average (70% of their mean size), and too low in 16. On the same structures the error was 0.30 eV (55%) in rev-vdW-DF2, 0.28 eV (51%) in RPBE. RPBE has no dispersion term, so can put a state that dispersion binds, as it does a large adsorbed molecule, far too high. The methods' agreement is therefore also counted without it. A value “on a cluster” is a hybrid's on the slab, corrected to the named method on a cluster that is cut from it, and so isn't independent of that hybrid's."}], "members": [{"member": "Ge, at a surface Ge atom", "r²SCAN+rVV10": -0.29, "HSE06-D3(BJ)": -0.42, "rev-vdW-DF2": -0.29, "RPBE": 0.15, "ωB97M-V": -0.35}, {"member": "Si, at a surface Si atom", "note": "Its own record lists a doubt.", "r²SCAN+rVV10": -0.29, "CCSD(T) on a cluster": -0.34, "HSE06-D3(BJ)": -0.41, "rev-vdW-DF2": -0.3, "RPBE": 0.15, "ωB97M-V": -0.36}], "agreement": {"margin": 0.03, "all methods but RPBE and CCSD(T) on a cluster": {"on_each_member's_sign": {"agree": 2, "disagree": 0}, "on_each_pair's_order": {"agree": 0, "disagree": 0, "too_close_to_tell": 1}}, "all methods": {"on_each_member's_sign": {"agree": 0, "disagree": 2}, "on_each_pair's_order": {"agree": 0, "disagree": 0, "too_close_to_tell": 1}}, "HSE06-D3(BJ) against r²SCAN+rVV10": {"on_each_member's_sign": {"agree": 2, "disagree": 0}, "on_each_pair's_order": {"agree": 0, "disagree": 0, "too_close_to_tell": 1}, "mean_difference": -0.125, "mean_absolute_difference_as_percent_of_the_mean_size": 43.1, "mean_absolute_difference_in_changes_between_members_as_percent_of_their_mean_size": null}, "rev-vdW-DF2 against r²SCAN+rVV10": {"on_each_member's_sign": {"agree": 2, "disagree": 0}, "on_each_pair's_order": {"agree": 0, "disagree": 0, "too_close_to_tell": 1}, "mean_difference": -0.005, "mean_absolute_difference_as_percent_of_the_mean_size": 1.7, "mean_absolute_difference_in_changes_between_members_as_percent_of_their_mean_size": null}, "ωB97M-V against r²SCAN+rVV10": {"on_each_member's_sign": {"agree": 2, "disagree": 0}, "on_each_pair's_order": {"agree": 0, "disagree": 0, "too_close_to_tell": 1}, "mean_difference": -0.065, "mean_absolute_difference_as_percent_of_the_mean_size": 22.4, "mean_absolute_difference_in_changes_between_members_as_percent_of_their_mean_size": null}, "RPBE against r²SCAN+rVV10": {"on_each_member's_sign": {"agree": 0, "disagree": 2}, "on_each_pair's_order": {"agree": 0, "disagree": 0, "too_close_to_tell": 1}, "mean_difference": 0.44, "mean_absolute_difference_as_percent_of_the_mean_size": 151.7, "mean_absolute_difference_in_changes_between_members_as_percent_of_their_mean_size": null}}}, {"quantity": "the reaction energy, in eV", "methods_and_checks": [{"for": ["Ge, at a surface Ge atom"], "about": "Plane-wave PAW DFT on slabs in the DFT code, with no zero-point terms. A learned potential proposed the structures, r²SCAN+rVV10 converged them, and any other method is a single point on those. This sort of step hasn't been checked against measurements. Where 17 of our saddles' energies from the gas were set against experiments, mostly for small molecules on silicon and metals, r²SCAN+rVV10 was off by 0.38 eV on average (70% of their mean size), and too low in 16. On the same structures the error was 0.30 eV (55%) in rev-vdW-DF2, 0.28 eV (51%) in RPBE. RPBE has no dispersion term, so can put a state that dispersion binds, as it does a large adsorbed molecule, far too high. The methods' agreement is therefore also counted without it."}, {"for": ["Si, at a surface Si atom"], "about": "Plane-wave PAW DFT on slabs in the DFT code, with no zero-point terms. A learned potential proposed the structures, r²SCAN+rVV10 converged them, and any other method is a single point on those. This sort of step hasn't been checked against measurements. Where 17 of our saddles' energies from the gas were set against experiments, mostly for small molecules on silicon and metals, r²SCAN+rVV10 was off by 0.38 eV on average (70% of their mean size), and too low in 16. On the same structures the error was 0.30 eV (55%) in rev-vdW-DF2, 0.28 eV (51%) in RPBE. RPBE has no dispersion term, so can put a state that dispersion binds, as it does a large adsorbed molecule, far too high. The methods' agreement is therefore also counted without it. A value “on a cluster” is a hybrid's on the slab, corrected to the named method on a cluster that is cut from it, and so isn't independent of that hybrid's."}], "members": [{"member": "Ge, at a surface Ge atom", "r²SCAN+rVV10": 0.57, "HSE06-D3(BJ)": 0.28, "rev-vdW-DF2": 0.46, "RPBE": 0.94, "ωB97M-V": 0.52}, {"member": "Si, at a surface Si atom", "note": "Its own record lists a doubt.", "r²SCAN+rVV10": 0.77, "CCSD(T) on a cluster": 0.68, "HSE06-D3(BJ)": 0.47, "rev-vdW-DF2": 0.64, "RPBE": 1.14, "ωB97M-V": 0.73}], "agreement": {"margin": 0.03, "all methods but RPBE and CCSD(T) on a cluster": {"on_each_member's_sign": {"agree": 2, "disagree": 0}, "on_each_pair's_order": {"agree": 1, "disagree": 0}}, "all methods": {"on_each_member's_sign": {"agree": 2, "disagree": 0}, "on_each_pair's_order": {"agree": 1, "disagree": 0}}, "HSE06-D3(BJ) against r²SCAN+rVV10": {"on_each_member's_sign": {"agree": 2, "disagree": 0}, "on_each_pair's_order": {"agree": 1, "disagree": 0}, "mean_difference": -0.295, "mean_absolute_difference_as_percent_of_the_mean_size": 44.0, "mean_absolute_difference_in_changes_between_members_as_percent_of_their_mean_size": 5.0}, "rev-vdW-DF2 against r²SCAN+rVV10": {"on_each_member's_sign": {"agree": 2, "disagree": 0}, "on_each_pair's_order": {"agree": 1, "disagree": 0}, "mean_difference": -0.12, "mean_absolute_difference_as_percent_of_the_mean_size": 17.9, "mean_absolute_difference_in_changes_between_members_as_percent_of_their_mean_size": 10.0}, "ωB97M-V against r²SCAN+rVV10": {"on_each_member's_sign": {"agree": 2, "disagree": 0}, "on_each_pair's_order": {"agree": 1, "disagree": 0}, "mean_difference": -0.045, "mean_absolute_difference_as_percent_of_the_mean_size": 6.7, "mean_absolute_difference_in_changes_between_members_as_percent_of_their_mean_size": 5.0}, "RPBE against r²SCAN+rVV10": {"on_each_member's_sign": {"agree": 2, "disagree": 0}, "on_each_pair's_order": {"agree": 1, "disagree": 0}, "mean_difference": 0.37, "mean_absolute_difference_as_percent_of_the_mean_size": 55.2, "mean_absolute_difference_in_changes_between_members_as_percent_of_their_mean_size": 0.0}}}]}